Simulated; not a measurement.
{"material": "amorphous SiO₂/largely crystalline HfO₂ with an oxide layer of 75% Yb and 25% Ti", "family": "dipole layers between amorphous silica and largely crystalline hafnia", "design": {"dopant": "Ti", "codopant": "Yb", "share": 75}, "added_cations_1e14_per_cm2": {"Ti": 1.81, "Yb": 5.44}, "method": "Learned potentials made this structure. NEP89 quenched the two films, and PET-MAD relaxed them, and then, with every mass set to 25 u, melted the middle of the stack at 5000 K, held it at 3200 K for 4.5 ps, cooled it to 1400 K in 9 ps and then to 100 K, and relaxed it. r²SCAN in VASP at 420 eV (PAW, Γ point, dipole correction) then relaxed it for up to 12 steps, towards 0.12 eV/Å. Atoms tagged 0 stayed where the potentials put them, and those tagged 2 moved as one body. A threshold shift is the vacuum step of a blank, which is the same stack with a layer of HfO₂, less this stack's. The learned potential is poor for open 4f shells, so it melted Lu in place of Yb, and only the DFT relaxation tells the two apart. There Yb is trivalent, with its 4f electrons held in the core, so their levels are left out of the gap. Our DFT code has no PAW file of Eu, Gd or Yb with 4f in the core, so VASP calculated these cells. The undoped ones are our DFT code's.", "check_against_measurements": "This method missed its check: for six elements, differences between mean shifts were 0.32 V off, where 0.25 was allowed and predicting no change gives 0.44. That supports a large change's direction, and not its size. The other quantities are unchecked. Measured with Ti alone, in other stacks: about +0.25 V for 1 nm of its oxide (Maeng et al., Applied Physics Letters 96, 082905, 2010). No measured shift was compared for Yb.", "limits": "There is no silicon channel, gate metal or fixed charge, and the layer was put at the interface by hand. The potentials have no explicit long-range electrostatics. PET-MAD's energies favour large dipoles more than r²SCAN's do, so it probably exaggerates differences between layers. The slab's free faces can set its gap. The melt's height is fixed by an assumed volume for each oxide, which the added thickness mostly repeats.", "note": "This is one small glass. Its step scatters from glass to glass by 0.6 to 1.2 V, depending on the layer, so only the mean of many is a prediction. A state's shares are of its weight inside VASP's PAW spheres, and another division would give other shares.", "zero_of_the_shifts": "The blank only adds HfO₂ to HfO₂, which should shift nothing, yet its vacuum step lies 0.26 ± 0.05 V from that of the stack with no layer, for an unknown cause. So the zero of these shifts is unsure by about that much, and those from the blank were mostly more negative than the measured ones. This layer's mean shift is negative from the blank and positive from the stack with no layer, so the calculation doesn't show which way it moves a threshold.", "threshold_shift_of_all_cells_V": {"mean": -0.137, "standard_error": 0.068, "cells": 126, "mean_from_the_stack_with_no_layer": 0.123}, "r2SCAN": {"vacuum_step_hafnia_less_silica_eV": -2.147, "slab_gap_eV": 3.702, "highest_filled_state_shares": {"O": 0.91, "Si": 0.0, "Hf": 0.04, "Yb": 0.02, "Ti": 0.02}, "lowest_empty_state_shares": {"O": 0.14, "Si": 0.0, "Hf": 0.84, "Yb": 0.02, "Ti": 0.0}, "threshold_shift_V": 0.286, "largest_force_left_eV_per_angstrom": 0.279, "dopants": {"Ti": {"effective_coordination_number": 3.85, "oxygen_bond_angstrom": 1.826, "share_of_its_oxygens_on_Si": 0.12, "share_of_its_oxygens_on_Hf": 0.5}, "Yb": {"effective_coordination_number": 5.44, "oxygen_bond_angstrom": 2.218, "share_of_its_oxygens_on_Si": 0.29, "share_of_its_oxygens_on_Hf": 0.67}}, "Si_O_Si_bridges": 44, "oxygens_on_one_Si": 8, "O_O_bonds": 0}, "structure_from_the_learned_potentials": {"cell_angstrom": [10.5, 10.5, 29.0], "elements": "O O O O Si O Si O O O O O Si O O Si Si Si O Si Si O O O Si O Si O O Si O O O Si O O O O O Si Si O O Si O O O O O Si Si O O O O O O Si Si O Si O O O Si Si O O Si O O Si O Hf Hf O O O O O O O O O O O O Hf O O Hf Hf O O O Hf Hf O O Hf O Hf Hf O Hf Hf Hf Hf O O Hf O Hf O O O O O O O O O O Hf O O O O Hf Hf Hf Hf O O O O Hf O Hf O O Hf O O O Yb Ti O O Yb O O O O O O O Yb Yb O O Yb Ti O Yb", "tags": "010011110010000101000110111100010010000011101100100010111111000110101101212112222211122112221222111211121121112222121111211121222112122222212111111111111111111111111", "positions_angstrom": [[7.958, 3.794, 7.75], [6.373, 8.887, 10.141], [5.118, 6.359, 5.45], [9.864, 5.05, 6.199], [4.016, 9.774, 10.686], [0.736, 3.367, 10.055], [3.568, 4.232, 10.996], [5.16, 0.227, 11.416], [9.252, 0.925, 7.901], [0.346, 1.408, 5.768], [4.881, 3.574, 11.692], [6.62, 9.999, 7.764], [1.799, 3.466, 8.712], [5.679, 4.941, 7.538], [5.818, 0.955, 5.591], [9.974, 6.007, 13.521], [1.825, 1.175, 6.446], [6.79, 10.138, 11.209], [1.164, 7.209, 6.657], [4.845, 2.131, 6.141], [5.746, 4.946, 5.906], [6.47, 3.504, 9.768], [6.872, 2.029, 12.002], [1.703, 10.051, 6.451], [0.736, 3.63, 11.694], [6.174, 6.795, 11.966], [7.67, 6.252, 11.73], [7.503, 4.64, 11.775], [5.318, 7.782, 7.779], [0.31, 5.913, 7.231], [3.46, 8.271, 6.105], [2.33, 3.886, 11.989], [8.858, 8.914, 8.93], [5.643, 9.071, 8.713], [4.088, 8.32, 11.451], [2.117, 8.838, 8.53], [7.311, 4.863, 5.441], [4.976, 3.59, 5.389], [1.847, 2.175, 7.734], [2.095, 8.552, 6.931], [9.497, 7.547, 9.502], [6.135, 3.552, 13.973], [7.972, 0.394, 10.309], [9.296, 1.217, 6.272], [9.421, 5.359, 14.953], [3.229, 3.72, 9.471], [4.357, 10.012, 9.031], [9.771, 6.56, 8.256], [8.411, 6.767, 10.399], [6.4, 3.652, 8.222], [5.002, 7.804, 6.179], [8.697, 2.614, 5.696], [0.389, 7.998, 10.278], [8.28, 0.032, 5.722], [0.167, 0.023, 9.753], [1.106, 2.964, 14.811], [3.871, 5.824, 10.933], [9.116, 10.492, 9.22], [10.406, 2.014, 14.125], [0.621, 7.064, 13.994], [6.719, 10.214, 6.126], [3.318, 1.574, 5.868], [5.481, 2.404, 7.652], [0.048, 2.409, 12.521], [1.27, 9.338, 9.846], [8.514, 4.124, 6.253], [2.411, 10.022, 10.8], [6.064, 8.851, 5.502], [6.508, 3.433, 11.351], [7.216, 9.584, 12.635], [1.253, 4.799, 7.963], [4.554, 6.872, 11.98], [6.436, 2.479, 21.787], [9.557, 9.638, 19.366], [7.901, 2.477, 23.179], [7.746, 4.592, 19.626], [10.35, 3.802, 19.911], [1.183, 5.98, 21.79], [1.183, 9.484, 21.786], [1.186, 2.483, 21.796], [9.159, 9.493, 21.589], [3.947, 7.733, 23.546], [5.066, 4.264, 19.978], [1.361, 2.614, 17.356], [9.576, 6.079, 17.763], [6.753, 4.225, 23.609], [3.91, 9.494, 21.59], [1.22, 2.419, 19.264], [7.121, 6.478, 17.958], [3.945, 4.231, 23.556], [5.323, 7.728, 22.08], [7.906, 5.976, 23.178], [2.505, 0.406, 15.944], [1.508, 7.732, 23.599], [9.161, 2.48, 21.597], [5.317, 0.73, 22.079], [5.408, 5.121, 14.784], [2.533, 7.542, 19.299], [4.181, 2.494, 17.352], [0.067, 0.733, 22.081], [4.438, 9.534, 17.82], [6.47, 9.76, 18.742], [3.514, 9.348, 19.585], [6.758, 7.728, 23.605], [6.193, 4.7, 18.206], [8.407, 2.618, 19.542], [7.906, 9.481, 23.176], [4.382, 2.304, 19.268], [0.011, 0.856, 19.957], [5.246, 0.521, 19.917], [2.655, 5.98, 23.176], [6.433, 9.479, 21.79], [2.654, 2.481, 23.184], [9.193, 4.232, 23.553], [2.756, 0.939, 19.45], [1.501, 0.73, 23.608], [8.637, 6.724, 12.942], [0.013, 9.242, 17.634], [4.466, 5.696, 17.901], [0.019, 0.421, 14.328], [9.192, 0.729, 23.554], [10.297, 7.697, 19.91], [3.651, 4.489, 15.369], [8.117, 6.499, 16.122], [6.75, 0.73, 23.605], [2.174, 8.133, 16.105], [3.943, 0.733, 23.552], [1.505, 4.234, 23.611], [0.07, 7.732, 22.077], [8.587, 6.448, 19.449], [3.478, 5.652, 19.534], [0.069, 4.229, 22.085], [7.907, 8.419, 19.287], [9.16, 5.982, 21.593], [9.197, 7.734, 23.546], [3.913, 5.977, 21.593], [2.654, 9.484, 23.174], [3.91, 2.485, 21.598], [5.318, 4.226, 22.084], [7.032, 10.321, 16.955], [6.434, 5.976, 21.794], [2.9, 2.447, 15.765], [5.133, 8.142, 19.932], [2.65, 3.845, 19.514], [4.139, 6.391, 13.5], [10.391, 3.913, 16.447], [3.542, 9.483, 16.147], [4.706, 9.187, 14.911], [3.93, 1.904, 14.137], [6.833, 9.265, 14.708], [6.507, 2.606, 18.522], [6.794, 4.404, 16.306], [8.761, 8.284, 15.576], [0.026, 4.976, 12.369], [6.547, 0.949, 14.653], [9.134, 2.52, 15.035], [6.46, 6.863, 15.109], [2.363, 6.261, 14.981], [0.93, 7.244, 17.883], [1.376, 5.55, 16.675], [7.983, 0.516, 19.431], [7.42, 2.018, 16.324], [5.601, 1.876, 13.461], [9.079, 2.658, 17.721], [0.213, 9.214, 15.408]]}, "structure_after_r2SCAN": {"cell_angstrom": [10.5, 10.5, 29.0], "elements": "O O O O Si O Si O O O O O Si O O Si Si Si O Si Si O O O Si O Si O O Si O O O Si O O O O O Si Si O O Si O O O O O Si Si O O O O O O Si Si O Si O O O Si Si O O Si O O Si O Hf Hf O O O O O O O O O O O O Hf O O Hf Hf O O O Hf Hf O O Hf O Hf Hf O Hf Hf Hf Hf O O Hf O Hf O O O O O O O O O O Hf O O O O Hf Hf Hf Hf O O O O Hf O Hf O O Hf O O O Yb Ti O O Yb O O O O O O O Yb Yb O O Yb Ti O Yb", "tags": "010011110010000101000110111100010010000011101100100010111111000110101101212112222211122112221222111211121121112222121111211121222112122222212111111111111111111111111", "positions_angstrom": [[7.958, 3.794, 7.75], [6.392, 8.871, 10.114], [5.118, 6.359, 5.45], [9.864, 5.05, 6.199], [4.014, 9.768, 10.681], [0.733, 3.342, 9.976], [3.595, 4.251, 10.955], [5.2, 0.196, 11.421], [9.252, 0.925, 7.901], [0.346, 1.408, 5.768], [4.891, 3.626, 11.74], [6.62, 9.999, 7.764], [1.799, 3.466, 8.712], [5.679, 4.941, 7.538], [5.818, 0.955, 5.591], [10.066, 6.006, 13.337], [1.825, 1.175, 6.446], [6.847, 10.111, 11.142], [1.164, 7.209, 6.657], [4.845, 2.131, 6.141], [5.746, 4.946, 5.906], [6.452, 3.633, 9.78], [6.882, 2.028, 11.914], [1.703, 10.051, 6.451], [0.751, 3.626, 11.58], [6.217, 6.868, 11.85], [7.687, 6.262, 11.694], [7.439, 4.662, 11.914], [5.318, 7.782, 7.779], [0.31, 5.913, 7.231], [3.46, 8.271, 6.105], [2.329, 3.944, 11.925], [8.858, 8.914, 8.93], [5.643, 9.071, 8.713], [4.088, 8.309, 11.42], [2.117, 8.838, 8.53], [7.311, 4.863, 5.441], [4.976, 3.59, 5.389], [1.847, 2.175, 7.734], [2.095, 8.552, 6.931], [9.5, 7.543, 9.494], [6.154, 3.185, 14.117], [7.97, 0.423, 10.248], [9.296, 1.217, 6.272], [9.606, 5.279, 14.744], [3.247, 3.687, 9.459], [4.357, 10.012, 9.031], [9.771, 6.56, 8.256], [8.416, 6.701, 10.341], [6.4, 3.652, 8.222], [5.002, 7.804, 6.179], [8.697, 2.614, 5.696], [0.385, 7.994, 10.286], [8.28, 0.032, 5.722], [0.182, 0.017, 9.742], [1.165, 2.872, 14.572], [3.933, 5.831, 10.819], [9.137, 10.491, 9.206], [10.443, 1.941, 13.894], [0.755, 7.028, 13.766], [6.719, 10.214, 6.126], [3.318, 1.574, 5.868], [5.481, 2.404, 7.652], [0.064, 2.368, 12.316], [1.276, 9.33, 9.851], [8.514, 4.124, 6.253], [2.413, 10.02, 10.813], [6.064, 8.851, 5.502], [6.504, 3.457, 11.353], [7.349, 9.549, 12.525], [1.253, 4.799, 7.963], [4.606, 6.862, 11.889], [6.662, 2.412, 21.387], [9.714, 9.576, 18.994], [8.127, 2.409, 22.78], [7.967, 4.504, 19.321], [10.597, 3.73, 19.536], [1.409, 5.912, 21.39], [1.41, 9.416, 21.387], [1.412, 2.415, 21.396], [9.385, 9.425, 21.189], [4.173, 7.666, 23.146], [5.257, 4.218, 19.616], [1.505, 2.499, 17.056], [9.743, 5.97, 17.446], [6.98, 4.157, 23.209], [4.136, 9.426, 21.19], [1.447, 2.319, 18.957], [7.297, 6.449, 17.704], [4.172, 4.164, 23.156], [5.549, 7.66, 21.68], [8.132, 5.909, 22.778], [2.562, 0.253, 15.618], [1.735, 7.664, 23.199], [9.388, 2.413, 21.197], [5.543, 0.662, 21.679], [5.515, 4.948, 14.599], [2.747, 7.451, 18.957], [4.34, 2.262, 16.958], [0.294, 0.665, 21.682], [4.587, 9.432, 17.472], [6.64, 9.605, 18.435], [3.691, 9.274, 19.22], [6.985, 7.66, 23.205], [6.426, 4.664, 17.949], [8.557, 2.506, 19.165], [8.132, 9.414, 22.776], [4.587, 2.212, 18.866], [0.202, 0.771, 19.586], [5.441, 0.446, 19.544], [2.882, 5.912, 22.776], [6.659, 9.411, 21.39], [2.88, 2.413, 22.784], [9.419, 4.164, 23.153], [2.959, 0.829, 19.109], [1.728, 0.662, 23.208], [8.705, 6.75, 12.857], [0.18, 9.149, 17.294], [4.686, 5.588, 17.515], [0.056, 0.354, 14.092], [9.419, 0.661, 23.154], [10.507, 7.632, 19.55], [3.745, 4.315, 15.099], [8.252, 6.387, 15.865], [6.976, 0.662, 23.205], [2.294, 7.995, 15.825], [4.17, 0.665, 23.152], [1.731, 4.166, 23.211], [0.297, 7.665, 21.677], [8.798, 6.37, 19.129], [3.662, 5.549, 19.125], [0.296, 4.161, 21.685], [8.118, 8.327, 19.018], [9.386, 5.915, 21.193], [9.424, 7.666, 23.146], [4.139, 5.91, 21.193], [2.881, 9.417, 22.774], [4.137, 2.417, 21.198], [5.544, 4.158, 21.684], [7.194, 10.043, 16.651], [6.66, 5.908, 21.394], [2.964, 2.288, 15.468], [5.349, 8.078, 19.558], [2.901, 3.72, 19.122], [4.237, 6.272, 13.375], [10.527, 3.848, 16.238], [3.65, 9.343, 15.828], [4.794, 9.0, 14.577], [3.853, 1.708, 13.777], [6.948, 9.089, 14.565], [6.646, 2.561, 18.18], [7.036, 4.403, 16.057], [8.924, 8.144, 15.316], [0.01, 4.976, 12.158], [6.484, 0.708, 14.506], [9.17, 2.493, 14.741], [6.575, 6.717, 14.874], [2.479, 6.11, 14.745], [1.096, 7.17, 17.588], [1.601, 5.422, 16.504], [8.15, 0.425, 19.061], [7.407, 2.104, 15.86], [5.566, 1.594, 13.27], [9.164, 2.609, 17.366], [0.365, 9.107, 15.082]]}, "run_times": ["melt and quench of 2 cells with the learned potential PET-MAD, 64 runs (165 atoms): 2,220 to 6,643 s each on 4 vCPUs (AMD EPYC, Intel Xeon).", "r²SCAN relaxation in VASP, 127 runs (165 atoms): 1,233 to 15,288 s each on 16 vCPUs (AMD EPYC, Intel Xeon).", "HSE06 single point in VASP, 4 runs (165 atoms): 1,239 to 1,842 s each on 16 vCPUs (AMD EPYC, Intel Xeon)."]}